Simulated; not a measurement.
{"formula": "MgP2O6", "space_group": "C2/c", "property": "infrared spectrum", "method": {"name": "r²SCAN, from the harmonic vibrations at Γ and the Born charges", "program": "dft", "known_error": "In our tests of r²SCAN on 200 measured infrared and Raman lines of 41 crystals, half of the frequencies were within 1.6% and nine in ten within 7%, soft ones worst, but no intensity was compared with a measurement."}, "notes": ["By symmetry, the optical modes are 13Ag + 14Bg, seen in Raman spectra alone; and 12Au + 12Bu, seen in infrared spectra alone.", "Only a few kinds of bond are examined in naming a mode's motion, so it may also stretch others.", "The lines are at their harmonic, transverse frequencies. Stability away from Γ wasn't calculated. Intensities are areas, averaged over directions and for a mole of the formula as it's written. A relative one has the largest as 100, and is null where symmetry forbids the line. Brackets give the direction of the field that is absorbed. Only the main shares of the kinetic energy are given.", "The remaining notes are on the crystal's structure and ground state.", "A crystal with this formula and space group has been made, but this one began from another, predicted structure, and needn't have the same arrangement of atoms.", "The gap in r²SCAN is typically 20 to 30% too narrow, by our tests."], "structure": {"cell": {"a": 9.676, "b": 8.828, "c": 4.993, "beta": 107.94}, "sites": [["Mg", "4e", 0, 0.11, 0.25], ["P", "8f", 0.2122, 0.4101, 0.2403], ["O", "8f", 0.1256, 0.0713, 0.6591], ["O", "8f", 0.1483, 0.2564, 0.1985], ["O", "8f", 0.1464, 0.4978, 0.4548]], "relaxed_in": "r²SCAN", "starting_structure": "a calculated one from the Alexandria database"}, "values": {"infrared_active_lines": 24, "strongest_line_cm-1": 887, "its_intensity_km_per_mol": 1479, "total_intensity_km_per_mol": 6561, "highest_polar_longitudinal_frequency_cm-1": 1353, "lines": [{"frequency_cm-1": 107, "symmetry": "Ag", "relative_intensity": null, "raman_active": true, "kinetic_energy": "O 80%, P 20%"}, {"frequency_cm-1": 110, "symmetry": "Bu (⊥ b)", "relative_intensity": 0, "raman_active": false, "kinetic_energy": "O 94%"}, {"frequency_cm-1": 112, "symmetry": "Bg", "relative_intensity": null, "raman_active": true, "kinetic_energy": "O 68%, P 31%"}, {"frequency_cm-1": 160, "symmetry": "Au (∥ b)", "relative_intensity": 2, "raman_active": false, "kinetic_energy": "O 74%"}, {"frequency_cm-1": 175, "symmetry": "Ag", "relative_intensity": null, "raman_active": true, "kinetic_energy": "O 71%, P 28%"}, {"frequency_cm-1": 181, "symmetry": "Ag", "relative_intensity": null, "raman_active": true, "kinetic_energy": "O 57%, P 37%"}, {"frequency_cm-1": 200, "symmetry": "Bg", "relative_intensity": null, "raman_active": true, "kinetic_energy": "O 54%, Mg 26%, P 19%"}, {"frequency_cm-1": 208, "symmetry": "Bu (⊥ b)", "relative_intensity": 1, "raman_active": false, "kinetic_energy": "O 81%"}, {"frequency_cm-1": 244, "symmetry": "Ag", "relative_intensity": null, "raman_active": true, "kinetic_energy": "O 60%, Mg 29%"}, {"frequency_cm-1": 277, "symmetry": "Bu (⊥ b)", "relative_intensity": 2, "raman_active": false, "kinetic_energy": "Mg 56%, O 35%"}, {"frequency_cm-1": 279, "symmetry": "Au (∥ b)", "relative_intensity": 3, "raman_active": false, "kinetic_energy": "O 67%, Mg 24%"}, {"frequency_cm-1": 290, "symmetry": "Bg", "relative_intensity": null, "raman_active": true, "kinetic_energy": "O 53%, Mg 42%"}, {"frequency_cm-1": 296, "symmetry": "Bg", "relative_intensity": null, "raman_active": true, "kinetic_energy": "O 66%, Mg 26%"}, {"frequency_cm-1": 326, "symmetry": "Ag", "relative_intensity": null, "raman_active": true, "kinetic_energy": "O 56%, Mg 41%"}, {"frequency_cm-1": 329, "symmetry": "Bg", "relative_intensity": null, "raman_active": true, "kinetic_energy": "O 70%, Mg 19%"}, {"frequency_cm-1": 332, "symmetry": "Au (∥ b)", "relative_intensity": 0, "raman_active": false, "kinetic_energy": "O 87%"}, {"frequency_cm-1": 333, "symmetry": "Bu (⊥ b)", "relative_intensity": 16, "raman_active": false, "kinetic_energy": "O 60%, Mg 32%"}, {"frequency_cm-1": 361, "symmetry": "Au (∥ b)", "relative_intensity": 13, "raman_active": false, "kinetic_energy": "O 54%, Mg 42%"}, {"frequency_cm-1": 365, "symmetry": "Ag", "relative_intensity": null, "raman_active": true, "kinetic_energy": "O 95%"}, {"frequency_cm-1": 377, "symmetry": "Bg", "relative_intensity": null, "raman_active": true, "kinetic_energy": "O 72%, Mg 27%"}, {"frequency_cm-1": 377, "symmetry": "Au (∥ b)", "relative_intensity": 0, "raman_active": false, "kinetic_energy": "O 85%, P 15%"}, {"frequency_cm-1": 386, "symmetry": "Bg", "relative_intensity": null, "raman_active": true, "kinetic_energy": "O 54%, Mg 38%"}, {"frequency_cm-1": 393, "symmetry": "Bu (⊥ b)", "relative_intensity": 1, "raman_active": false, "kinetic_energy": "O 73%, P 17%"}, {"frequency_cm-1": 394, "symmetry": "Ag", "relative_intensity": null, "raman_active": true, "kinetic_energy": "O 72%"}, {"frequency_cm-1": 410, "symmetry": "Bu (⊥ b)", "relative_intensity": 10, "raman_active": false, "kinetic_energy": "O 57%, Mg 39%"}, {"frequency_cm-1": 464, "symmetry": "Bu (⊥ b)", "relative_intensity": 78, "raman_active": false, "kinetic_energy": "O 60%, P 33%"}, {"frequency_cm-1": 473, "symmetry": "Bg", "relative_intensity": null, "raman_active": true, "kinetic_energy": "O 55%, P 32%"}, {"frequency_cm-1": 485, "symmetry": "Au (∥ b)", "relative_intensity": 5, "raman_active": false, "kinetic_energy": "O 67%, P 29%"}, {"frequency_cm-1": 492, "symmetry": "Ag", "relative_intensity": null, "raman_active": true, "kinetic_energy": "O 67%, P 32%"}, {"frequency_cm-1": 516, "symmetry": "Au (∥ b)", "relative_intensity": 20, "raman_active": false, "kinetic_energy": "O 69%, P 30%"}, {"frequency_cm-1": 571, "symmetry": "Bu (⊥ b)", "relative_intensity": 4, "raman_active": false, "kinetic_energy": "O 57%, P 32%"}, {"frequency_cm-1": 574, "symmetry": "Ag", "relative_intensity": null, "raman_active": true, "kinetic_energy": "O 61%, P 34%"}, {"frequency_cm-1": 575, "symmetry": "Bg", "relative_intensity": null, "raman_active": true, "kinetic_energy": "O 81%"}, {"frequency_cm-1": 576, "symmetry": "Au (∥ b)", "relative_intensity": 3, "raman_active": false, "kinetic_energy": "O 98%"}, {"frequency_cm-1": 578, "symmetry": "Bg", "relative_intensity": null, "raman_active": true, "kinetic_energy": "O 84%"}, {"frequency_cm-1": 699, "symmetry": "Bu (⊥ b)", "relative_intensity": 8, "raman_active": false, "kinetic_energy": "O 67%, P 31%"}, {"frequency_cm-1": 727, "symmetry": "Ag", "relative_intensity": null, "raman_active": true, "kinetic_energy": "O 71%, P 29%"}, {"frequency_cm-1": 779, "symmetry": "Au (∥ b)", "relative_intensity": 0, "raman_active": false, "kinetic_energy": "P 83%, O 17%", "motion": "stretches P–O"}, {"frequency_cm-1": 784, "symmetry": "Bg", "relative_intensity": null, "raman_active": true, "kinetic_energy": "P 82%, O 17%", "motion": "stretches P–O"}, {"frequency_cm-1": 887, "symmetry": "Bu (⊥ b)", "relative_intensity": 100, "raman_active": false, "kinetic_energy": "O 85%", "motion": "stretches P–O"}, {"frequency_cm-1": 891, "symmetry": "Ag", "relative_intensity": null, "raman_active": true, "kinetic_energy": "O 85%", "motion": "stretches P–O"}, {"frequency_cm-1": 1049, "symmetry": "Au (∥ b)", "relative_intensity": 41, "raman_active": false, "kinetic_energy": "O 73%, P 27%", "motion": "stretches P–O"}, {"frequency_cm-1": 1062, "symmetry": "Bg", "relative_intensity": null, "raman_active": true, "kinetic_energy": "O 79%, P 21%", "motion": "stretches P–O"}, {"frequency_cm-1": 1066, "symmetry": "Au (∥ b)", "relative_intensity": 6, "raman_active": false, "kinetic_energy": "O 98%", "motion": "stretches P–O"}, {"frequency_cm-1": 1078, "symmetry": "Bg", "relative_intensity": null, "raman_active": true, "kinetic_energy": "O 89%", "motion": "stretches P–O"}, {"frequency_cm-1": 1122, "symmetry": "Bu (⊥ b)", "relative_intensity": 41, "raman_active": false, "kinetic_energy": "O 69%, P 30%", "motion": "stretches P–O"}, {"frequency_cm-1": 1179, "symmetry": "Ag", "relative_intensity": null, "raman_active": true, "kinetic_energy": "O 70%, P 30%", "motion": "stretches P–O"}, {"frequency_cm-1": 1262, "symmetry": "Bg", "relative_intensity": null, "raman_active": true, "kinetic_energy": "O 57%, P 43%", "motion": "stretches P–O"}, {"frequency_cm-1": 1263, "symmetry": "Ag", "relative_intensity": null, "raman_active": true, "kinetic_energy": "O 56%, P 44%", "motion": "stretches P–O"}, {"frequency_cm-1": 1273, "symmetry": "Au (∥ b)", "relative_intensity": 54, "raman_active": false, "kinetic_energy": "O 58%, P 42%", "motion": "stretches P–O"}, {"frequency_cm-1": 1285, "symmetry": "Bu (⊥ b)", "relative_intensity": 36, "raman_active": false, "kinetic_energy": "O 57%, P 43%", "motion": "stretches P–O"}]}, "ground_state": {"method": "r²SCAN", "program": "dft", "energy_above_hull_meV_per_atom": 0, "magnetic_order": "none"}, "notes_on_the_results": {"notes": ["The Born charges, as means over directions and each element's atoms, are 2.26 for Mg, 3.63 for P and −1.59 for O. A line's dipole needn't follow from the mean Born charges, since their principal values run from −3.30 to −0.87 for O."]}, "run_times": {"this_property": ["r²SCAN DFPT Γ-point phonons, permittivity and Born charges with their ground state (18 atoms, 48 k-points, further k-points of its own for the field's response): 38 s on 16 vCPUs (Intel Xeon)."]}}